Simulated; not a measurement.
{"film": "amorphous In–Ga–Zn oxide (In:Ga:Zn = 1:1:2)", "defect": "two H in an oxygen vacancy", "method": "Plane-wave PAW DFT in VASP 6.6.1, with the potentials In_d, Ga_d_GW, Zn, O and H, at 450 eV, in a periodic amorphous cell of about 72 metal atoms, made self-consistent at the one k-point (¼, ¼, ¼). Each run begins with a rough one in PBEsol, which in a charged cell gives a BRMIX warning, as it starts from neutral atoms. Every run is a single point at a structure that r²SCAN relaxed in our DFT code, in a cell that a learned potential had quenched. A defect's structure is a minimum from a search about one site. It needn't be the lowest there, nor its charge the stable one. The cell has one defect for about 100 O, and a uniform background cancels any charge. Its O are matched to the perfect film's by the least movement, which also names any vacant site, and a distance from the defect is from the nearest of that site and its H. r²SCAN and LAK are meta-GGAs, and HSE06 is a screened hybrid. A shift is a core electron's binding energy, as XPS sees it, less its element's mean in the perfect cell. An initial-state shift has no hole, and is that of the depth of r²SCAN's 1s level, for the metals too. A shift with the hole comes from the cost in total energy of taking an electron from one atom's O 1s, In 3d, Ga 2p or Zn 2p shell and out of the cell, while the valence electrons relax, without spin, and the atoms and the other core electrons are held. That cost less the 1s level's depth is set against its mean over eight O, or two atoms of that metal, drawn at random from the perfect cell, and the difference is added to the initial-state shift. A defect's cell is aligned with the perfect one on the levels of the half of the atoms that lie furthest from the defect. The atoms described are any hydroxyl's O, the nearest metal to any H on metal and, where electrons are trapped, the nearby metal or pair of metals whose spheres gain most s electrons in r²SCAN. Beside an H, those must also match the metals that hold the electrons in our DFT code. If that leaves no O or no metal, the most changed one is added, which is that within 4 Å whose 1s level the defect moves most, up or down. In, Ga and Zn count as bonded to O within 2.65, 2.35 and 2.5 Å, and to H within 2.45, 2.2 and 2.25, and H to O within 1.3.", "film's_making": "The film is modelled by 8 cubic, periodic and stoichiometric cells of 162 atoms, with no surface and no hydrogen of their own. A learned potential cooled each from a melt, at 30 K/ps from 1,900 to 700 K, at no pressure. Most compositions were cooled more slowly, but those like this one then tend to crystallise. r²SCAN relaxed the cells to zero pressure, though a cube keeps a shear stress of about 1 GPa, and aged them: it put a vacancy (neutral, and +2) or a proton at each O, or a hydride beside each metal atom, relaxed, undid that and relaxed again, and kept any form that was over 0.04 eV lower with no O–O or metal–metal bond. A wider search can still find lower ones. A sputtered or ALD film isn't made so, and its structure may differ.", "known_errors": "An initial-state shift can have the wrong sign beside a defect: in our first 450 or so defects, r²SCAN's hole added 0.4 to 1.0 eV at a hydroxyl, and took 0.3 to 1.0 eV from a metal with trapped electrons, 0.2 ± 0.1 from a hydride's metal and 0.1 ± 0.2 from an O beside a vacancy. Beside a charged defect that was alone, with no free carriers, the shifts would be roughly 0.2 eV higher for each positive charge and lower for each negative one, which can be 100% of them, and that isn't added. The few drawn atoms leave the zero of the shifts with a hole unsure by about 0.04 eV, or 8% of a shift of 0.5 eV. In five defects' cells, a cutoff of 600 eV or four k-points moved r²SCAN's shifts by at most 0.01 eV, or 2% of their mean size. Between gases, such shifts were within about 5% of those of PySCF with all electrons, though each metal had only two or three gases. No larger cell was tried, and no second code has repeated a film.", "lab_check": "Against hydroxyls' measured O 1s shifts in eight crystalline hydroxides and oxyhydroxides, r²SCAN's were 14% (0.16 eV) off on average, mostly too small, which passes our bar of 25%. LAK's and HSE06's were 12% off. In amorphous InGaZnO₄, ZnGa₂O₄ and ZnAl₂O₄, seven separations of O 1s from a metal's line, less the same in that metal's own oxide, were 92% (0.23 eV) off in r²SCAN, which misses that bar, though the sources themselves scatter by 0.1 to 0.3 eV. The shifts of metal–metal bonds in GaSe and InSe had the right sign and were 33% too small, but are too few for a test. No shift at a vacancy or a hydride was checked.", "series": "XPS shifts: pairs of H in oxygen vacancies in amorphous In–Ga–Zn oxide (In:Ga:Zn = 1:1:2)", "cell": {"name": "cell 8, site 133", "atoms_with_no_defect": "In18 Ga18 Zn36 O90", "side_Å": 12.73, "film's_density_g/cm³": 5.67}, "charge": "+2", "hydrogen_is": "one H on metal and a hydroxyl", "metals_about_the_vacant_site_in_the_perfect_film": "In2Zn2", "atoms_within_4_Å_of_the_defect_or_described_below,_by_their_numbers_in_this_cell,_xyz_in_Å": "the vacant site: 0.22 0.04 0.20; H 161: 0.00 0.00 0.00; H 162: 1.95 -3.03 1.78; O 82: 2.88 -3.25 1.52; Zn 65: -0.61 -1.65 0.04; O 102: 0.35 -2.22 1.62; In 8: -1.05 1.67 -0.42; Zn 43: 2.50 -3.41 -0.37; In 13: 1.06 -0.21 -2.11; Zn 59: 4.07 -1.97 2.63; Zn 47: 1.08 -0.66 2.58; O 117: -0.73 0.94 -2.38; Ga 25: -0.54 -3.46 2.76; O 88: 0.92 2.77 0.09; O 120: 0.53 -3.68 4.20; O 74: -0.33 -2.14 -1.91; In 4: 3.87 -5.12 2.43; O 106: 0.96 -4.86 -0.37; O 112: 1.15 1.38 2.79; O 155: -2.52 -1.78 -0.26; O 107: 2.94 -0.56 3.40; O 149: 4.25 -3.53 3.84; O 80: 2.39 -1.71 -1.31; O 73: -1.32 2.52 1.56; Ga 24: 0.48 2.82 1.89; O 93: -3.07 1.19 -0.12; O 99: 2.22 1.58 -2.10; O 78: 3.45 0.97 0.85; Zn 52: 2.81 2.29 -0.46; O 75: 2.34 -6.09 3.44; O 104: -0.83 -5.20 2.20; Zn 41: 0.60 -2.10 5.23; Ga 35: -0.67 -5.50 0.38; O 98: 5.59 -4.29 1.38; Zn 36: 0.96 -5.49 4.67; O 81: -0.14 -0.66 4.13; O 135: 3.68 -4.65 -1.40; Zn 38: -3.96 -0.55 0.10", "atoms": [{"line": "O 1s of atom 82", "is": "a hydroxyl's O", "neighbours_(and_how_many_O_each_metal_has)": "Zn at 1.94 Å (4 O), Zn at 2.07 Å (4 O), In at 2.30 Å (6 O); H at 0.985 Å", "from_the_defect_Å": 0.99, "in_the_perfect_film": "Zn at 1.82 Å (4 O), Zn at 1.91 Å (4 O), In at 2.14 Å (6 O)", "moved_from_there_Å": 0.52, "initial-state_shift_in_r²SCAN_eV": 0.95, "of_which_the_change_from_the_perfect_film_eV": 1.86, "shift_with_the_hole_eV": {"r²SCAN": 1.7, "LAK": 1.82, "HSE06": 1.72}}, {"line": "Zn 2p of atom 65", "is": "the nearest metal to an H on metal", "neighbours": "O at 1.94, 1.94 and 2.03 Å; H at 1.76 Å; nearest metal In at 3.08 Å", "from_the_defect_Å": 1.76, "in_the_perfect_film": "O at 1.90, 1.97, 1.97 and 2.04 Å; nearest metal Zn at 2.96 Å", "moved_from_there_Å": 0.2, "initial-state_shift_in_r²SCAN_eV": 0.8, "of_which_the_change_from_the_perfect_film_eV": 0.68, "shift_with_the_hole_eV": {"r²SCAN": 0.42, "LAK": 0.36, "HSE06": 0.41}}], "other_atoms_within_4_Å": {"columns": "the atom (and its neighbours), its distance from the defect in Å, its initial-state shift in r²SCAN, and the change in that from the perfect film, in eV", "rows": ["O 102 (GaZn2, was GaZn3) 1.80 0.49 0.03", "In 8 (5 O and 1 H, was 6 O) 2.02 0.61 0.45", "Zn 43 (4 O) 2.25 0.55 0.62", "In 13 (5 O and 1 H, was 6 O) 2.37 0.44 0.34", "Zn 59 (4 O) 2.52 0.19 0.53", "Zn 47 (4 O, was 5 O) 2.62 0.59 0.18", "O 117 (In2Ga) 2.66 0.08 0.30", "Ga 25 (4 O) 2.71 -0.09 0.10", "O 88 (InGaZn2) 2.82 0.45 0.21", "O 120 (GaZn2) 2.88 -0.24 0.06", "O 74 (In2Zn2) 2.89 0.40 0.35", "In 4 (6 O) 2.90 -0.19 0.38", "O 106 (GaZn3) 2.99 0.58 0.04", "O 112 (InGaZn2) 3.07 0.52 0.22", "O 155 (In2Zn2) 3.10 0.01 0.05", "O 107 (InGaZn2) 3.12 0.48 0.40", "O 149 (InZn3) 3.12 0.16 0.30", "O 80 (InGaZn, was InGaZn2) 3.17 0.30 -0.17", "O 73 (InGaZn2) 3.22 0.25 0.07", "Ga 24 (4 O) 3.27 0.04 0.11", "O 93 (InZn3) 3.30 0.18 0.01", "O 99 (In2Zn) 3.41 -0.89 0.05", "O 78 (In2Zn) 3.43 -0.18 0.08", "Zn 52 (4 O) 3.49 -0.49 0.06", "O 75 (InGaZn) 3.50 -0.26 0.07", "O 104 (Ga2Zn) 3.55 0.04 0.14", "Zn 41 (4 O) 3.82 0.04 -0.10", "Ga 35 (4 O) 3.86 0.07 0.13", "O 98 (In2Zn2) 3.87 -0.22 0.43", "Zn 36 (4 O) 3.91 -0.25 -0.06", "O 81 (Zn4) 3.94 0.27 0.00", "O 135 (In2Zn2, was In2Zn) 3.96 0.32 0.91", "Zn 38 (4 O) 4.00 0.19 -0.01"]}, "initial-state_shifts_in_r²SCAN_of_the_cell's_88_O_other_than_a_hydroxyl's": {"mean_change_from_the_perfect_film_of_the_20_within_4_Å_eV": 0.18, "greatest_eV": {"here": 0.91, "at_the_same_sites_in_the_perfect_film": 0.78}, "number_over_+0.8_eV": {"here": 2, "at_the_same_sites_in_the_perfect_film": 0}}, "rough_addition_to_the_shifts_beside_the_defect_if_it_were_alone,_with_no_background_or_free_carriers,_as_a_point_charge_in_the_film's_calculated_static_permittivity_eV": 0.47, "mean_seconds_for_one_hole_on_16_vCPUs,_with_the_last_two_starting_from_r²SCAN's_orbitals": {"the start in PBEsol": 242, "r²SCAN": 394, "LAK": 410, "HSE06": 2534}, "run_times": ["r²SCAN ground state, with core levels and field gradients, in VASP, 2 runs (162 to 163 atoms): 724 to 762 s each on 16 vCPUs (AMD EPYC, Intel Xeon).", "single points with a core hole in r²SCAN, then LAK, then HSE06, in VASP, 2 runs (163 atoms): 3,557 to 3,606 s each on 16 vCPUs (AMD EPYC, Intel Xeon).", "LAK ground state, with core levels and field gradients, in VASP (163 atoms): 1,977 s on 16 vCPUs (Intel Xeon).", "HSE06 ground state, with core levels and field gradients, in VASP (163 atoms): 3,248 s on 16 vCPUs (AMD EPYC)."]}